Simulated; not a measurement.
{"formula": "AlV3O6", "space_group": "C2", "property": "Bader charges", "method": {"name": "r²SCAN+U (U = 1 eV on V), with Bader's analysis of the density", "program": "our DFT code", "known_error": "In our tests on over 100 crystals, our DFT code's and VASP's mean charges of an element differed by 0.01 e in the median, and by about 0.3 e at most, in perchlorates, where our DFT code's match a calculation with all the electrons."}, "notes": ["Sites are numbered by element in the order of the structure's list, and are given only where an element's atoms differ by 0.05 e or more.", "A Bader charge is not an oxidation state: in a salt it's usually smaller, and in an alloy it also counts how the atoms share the space.", "Our own script averages the atoms' charges, and gives any maximum of the density on a bond between two like atoms of a non-metal or metalloid to those atoms.", "The remaining notes are on the crystal's structure and ground state.", "In our tests on oxides, the gap in r²SCAN with a U missed measured ones by 0.5 eV on average, and was about as often too wide as too narrow.", "r²SCAN+U can choose the wrong magnetic order, or give one to a crystal that really has none.", "With a U, an order of the d orbitals can distort a crystal far more than it really does."], "caution": "The crystal's structure or ground state is in some doubt; see the notes after the results.", "structure": {"cell": {"a": 10.132, "b": 5.845, "c": 14.361, "beta": 90.18}, "sites": [["Al", "4c", 0.0012, 0, 0.1281], ["Al", "4c", 0.1672, 0.4923, 0.4546], ["V", "2a", 0, 0.4973, 0], ["V", "2b", 0, 0.9888, 0.5], ["V", "4c", 0.0867, 0.2508, 0.667], ["V", "4c", 0.0886, 0.7361, 0.669], ["V", "4c", 0.1656, 0.5052, 0.8279], ["V", "4c", 0.1663, 0.9923, 0.3325], ["V", "4c", 0.2499, 0.2486, 0.9987], ["O", "4c", 0.0024, 0.995, 0.253], ["O", "4c", 0.0146, 0.4923, 0.7398], ["O", "4c", 0.0783, 0.7428, 0.4186], ["O", "4c", 0.08, 0.2369, 0.4182], ["O", "4c", 0.0828, 0.747, 0.9138], ["O", "4c", 0.0837, 0.2503, 0.9138], ["O", "4c", 0.1654, 0.9929, 0.5846], ["O", "4c", 0.1668, 0.4974, 0.063], ["O", "4c", 0.1674, 0.999, 0.0848], ["O", "4c", 0.1735, 0.4935, 0.5792], ["O", "4c", 0.2416, 0.2765, 0.7409], ["O", "4c", 0.2425, 0.724, 0.7434]], "relaxed_in": "r²SCAN+U (U = 1 eV on V)", "starting_structure": "a calculated one from the Materials Project"}, "values": {"mean_charges_e": {"Al": 2.57, "V": 1.91, "O": -1.38}, "charges_of_unlike_sites_e": {"V1": 1.92, "V2": 1.87, "V3": 1.9, "V4": 1.88, "V5": 1.92, "V6": 1.93, "V7": 1.92, "O1": -1.46, "O2": -1.18, "O3": -1.49, "O4": -1.49, "O5": -1.47, "O6": -1.48, "O7": -1.5, "O8": -1.21, "O9": -1.48, "O10": -1.49, "O11": -1.17, "O12": -1.17}, "mean_basin_volumes_Å3": {"Al": 3.8, "V": 7.8, "O": 13.2}}, "ground_state": {"method": "r²SCAN+U", "program": "our DFT code", "energy_above_hull_meV_per_atom": 76, "magnetic_order": "ferrimagnetic", "kind_of_order_is_decided_in_this_method": false}, "notes_on_the_results": {"notes": ["The remaining notes are on the crystal's structure and ground state.", "The crystal's relaxation began in space group P-3m1 with 40 atoms in the primitive cell, and didn't keep that symmetry.", "The magnetic order is undecided, since the lowest states are too close to rank with confidence.", "The gap depends on the order: in r²SCAN+U and on the same k-points, another state, with a net moment of 1.0 μB per formula unit, has a gap that is 0.06 eV wider."]}, "run_times": {"this_property": ["Our DFT code, r²SCAN+U single point with Bader charges (40 atoms, 128 k-points, spin-polarised): 3.7 min on 16 vCPUs (AMD EPYC)."]}}